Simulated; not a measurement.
{"formula": "Na2Ag2CaCl6", "space_group": "C2/m", "property": "refractive index and optical absorption", "method": {"name": "r²SCAN+rVV10 by independent particles, moved to HSE06's gap, without excitons, local fields, phonons or spin–orbit coupling", "program": "dft", "known_error": "In our tests on 54 crystals with direct gaps over 1.2 eV, it missed the refractive index measured below the gap by 3% on average, while Abbe numbers were about a quarter too high, and absorption near the edge was often only half the measured."}, "notes": ["The onsets rest on HSE06's gap, which is too narrow in such halides, and leave out excitons, which lower a real edge and so take back part of that error. In our tests on five, that gap lay from 1.5 eV under the measured edge of absorption to 0.3 above it.", "The remaining notes are on the crystal's structure and ground state.", "r²SCAN+rVV10 puts Cu's and Ag's filled d levels too high, so such a compound's gap is typically 1 to 2 eV too narrow, and can close."], "caution": "The crystal's structure or ground state is in some doubt; see the notes after the results.", "structure": {"cell": {"a": 6.922, "b": 11.901, "c": 6.59, "beta": 110.21}, "sites": [["Na", "4g", 0, 0.3365, 0], ["Ag", "4h", 0, 0.1699, 0.5], ["Ca", "2a", 0, 0, 0], ["Cl", "4i", 0.242, 0, 0.7533], ["Cl", "8j", 0.2402, 0.1676, 0.246]], "relaxed_in": "r²SCAN+rVV10", "starting_structure": "a calculated one from the Alexandria database"}, "values": {"refractive_index_at_long_wavelengths": 1.75, "electronic_permittivity": 3.08, "refractive_index_at_589_nm": 1.78, "birefringence_at_long_wavelengths": 0.006, "birefringence_at_589_nm": 0.007, "abbe_number": 42, "onset_of_direct_absorption_at_1_per_μm_eV": 5.24, "onset_above_band_gap_eV": 0.64, "onset_of_direct_absorption_at_10_per_μm_eV": 6.49, "direct_absorption_at_589_nm_per_μm": 0, "efficiency_of_an_ideal_solar_cell_0.5_μm_thick_by_direct_absorption_percent": 0.0}, "ground_state": {"method": "r²SCAN+rVV10", "program": "dft", "energy_above_hull_meV_per_atom": 29, "magnetic_order": "none"}, "notes_on_the_results": {"notes": ["Every transition is moved up by 1.03 eV, which makes the least direct gap 4.77 eV, as in HSE06. The band gap in HSE06 is 4.59 eV, and without phonons nothing is absorbed between the two.", "The transition across r²SCAN+rVV10's least direct gap, at Γ, is forbidden or nearly so: its Kane energy 2|p|²/m is under 0.01 eV. The first transition at that point whose mean Kane energy is 1 eV or more lies 1.21 eV higher.", "Direct absorption that is under 1 per μm, but can still matter in a thick piece, begins at the least direct gap of 4.77 eV.", "Some polarisation reaches 1 per μm at 5.14 eV, and at 5.40 eV all of them do, a spread of 0.26 eV. The first polarisation lies nearly perpendicular to the ab plane and the last at 10° from a, 90° apart.", "Up to 12 eV, the mean ε₂, smoothed by 0.1 eV, has peaks of 1.9 at 7.1 eV and 4.7 at 8.1 eV.", "The remaining notes are on the crystal's structure and ground state.", "The crystal's relaxation moved far from the starting structure."]}, "run_times": {"this_property": ["HSE06 single point with band energies (11 atoms, 3×3×3 k-mesh, bands at 8 k-points): 12 s on 16 vCPUs (AMD EPYC).", "r²SCAN+rVV10 single point with independent-particle optics (11 atoms, 80 k-points, 107 bands, k·p interpolation between the k-points): 2.3 min on 4 vCPUs (Intel Xeon).", "r²SCAN+rVV10 single point with independent-particle optics (11 atoms, 80 k-points, 1 k-point for the optics, 30 empty bands): 46 s on 4 vCPUs (Intel Xeon).", "Together these used 15 vCPU-minutes."]}}